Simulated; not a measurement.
{"formula": "Cd2ZnAsI3", "space_group": "Pm", "property": "spin–orbit splittings at the band edges", "method": {"name": "r²SCAN with spin–orbit coupling", "program": "dft", "known_error": "In our tests on 11 semiconductors with no atom heavier than tellurium, r²SCAN's split-off energies were typically 5% under the measured ones (in Carrier and Wei, arXiv:cond-mat/0403409), while its gaps are usually too narrow, and its spin splittings have had only one test against measurement (Sakano et al., arXiv:1205.3005)."}, "notes": ["The bands, and so the gap, were made self-consistent with spin–orbit coupling, with no atom moved.", "The remaining notes are on the crystal's structure and ground state.", "The gap in r²SCAN+rVV10 is typically 20 to 30% too narrow, by our tests."], "values": {"r²SCAN_gap_without_the_coupling_eV": 1.47, "r²SCAN_gap_with_the_coupling_eV": 1.43, "valence_top_at": "Γ", "conduction_bottom_at": "Γ", "valence_spin_splitting_meV": 0, "valence_spin_splitting_coefficient_α_eV_Å": 0.25, "conduction_spin_splitting_meV": 0, "conduction_spin_splitting_coefficient_α_eV_Å": 0.26}, "structure": {"cell": {"a": 7.144, "b": 4.454, "c": 7.758, "beta": 90.48}, "sites": [["Cd", "1a", 0, 0, 0], ["Cd", "1b", 0.0303, 0.5, 0.5796], ["Zn", "1a", 0.4702, 0, 0.7451], ["As", "1a", 0.1421, 0, 0.7009], ["I", "1a", 0.6106, 0, 0.0574], ["I", "1b", 0.1325, 0.5, 0.2112], ["I", "1b", 0.6151, 0.5, 0.5709]], "relaxed_in": "r²SCAN+rVV10", "starting_structure": "a calculated one, made by putting other elements into a structure from the Materials Project or the Crystallography Open Database and relaxing it with the learned potential PET-OMat"}, "ground_state": {"method": "r²SCAN+rVV10", "program": "dft", "energy_above_hull_meV_per_atom": 33, "magnetic_order": "none"}, "notes_on_the_results": {"notes": ["Without the coupling, neither edge is a threefold level that lies clear of the other bands, so no split-off energy is given.", "Spins at the valence edge: the band's two branches lie within 1 meV of each other. Near Γ they part by 2αk, with a linear coefficient α of 0.25 eV Å along [0 1 0], 0.06 along [1 0 −3], and next to nothing at right angles to both. The spins keep mostly to one axis, along [1 0 −2]. Their component along it makes up 96% of their squared length, with each direction of k weighted by its splitting squared. Rashba's pattern makes up 70% of the spins' squared length, with the same weights.", "Spins at the conduction edge: the band's two branches lie within 1 meV of each other. Near Γ they part by 2αk, with a linear coefficient α of 0.26 eV Å roughly across [3 0 1] and next to nothing along it. The spins circle round the point at right angles to k, in Rashba's pattern. Their component along any one axis makes up at most 56% of their squared length, with each direction of k weighted by its splitting squared. Rashba's pattern makes up 96% of the spins' squared length, with the same weights."]}, "run_times": {"this_property": ["r²SCAN single point, 2 runs (7 atoms): 14 s (48 k-points) and 40 s (168 k-points) on 4 vCPUs (Intel Xeon).", "r²SCAN single point with band energies, 2 runs (7 atoms, 48 k-points): 18 s (bands at 11 k-points) and 46 s (bands at 94 k-points) on 4 vCPUs (Intel Xeon).", "r²SCAN+SOC single point with band energies (7 atoms, 48 k-points, with a search for the band edges over many further k-points): 54 s on 16 vCPUs (Intel Xeon).", "Together these used 22 vCPU-minutes."]}}